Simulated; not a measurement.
{"formula": "Li2ZnSnSe4", "space_group": "Pc", "property": "surface energy and band edges", "of": {"face": "(0 1 0)", "termination": "LiZnSe2, with LiSnSe2 at 1.15 Å beneath it as cut"}, "method": {"name": "r²SCAN on a slab, with HSE06 for the band edges that are marked so", "program": "dft", "known_error": "In our tests on ten faces, ionisation energies were on average 0.4 eV off in HSE06 and 0.8 in r²SCAN, and up to 1.1 and 1.7 too low (MgO), and seven faces' affinities 0.3 and 0.4 eV off on average, and up to 0.9 and 1.2; the surface energy is untested."}, "notes": ["The cut breaks 3.5 Li–Se (2.54 Å) and 3.5 Zn–Se (2.47 Å) bonds per nm², for the two new faces together.", "The slab is bare and stoichiometric. A learned potential (PET-OMat) chose its cut and starting positions, from which r²SCAN relaxed it, with its middle held. A reconstruction may have been missed.", "The values leave out spin–orbit coupling.", "The remaining notes are on the crystal's structure and ground state.", "The gap in r²SCAN is typically 20 to 30% too narrow, by our tests."], "structure": {"cell": {"a": 6.732, "b": 7.068, "c": 10.738, "beta": 128.78}, "sites": [["Li", "2a", 0, 0.1598, 0], ["Li", "2a", 0.2534, 0.335, 0.755], ["Zn", "2a", 0.7475, 0.3249, 0.2509], ["Sn", "2a", 0.4995, 0.1729, 0.5028], ["Se", "2a", 0.1166, 0.1822, 0.4982], ["Se", "2a", 0.382, 0.3277, 0.2515], ["Se", "2a", 0.6275, 0.1673, 0.0086], ["Se", "2a", 0.8689, 0.3455, 0.7507]], "relaxed_in": "r²SCAN", "starting_structure": "a measured one from the Crystallography Open Database", "slab": {"atoms": 48, "thickness_A": 21.2, "surface_cell": {"a": 6.73, "b": 8.37, "gamma": 90.0}}}, "values": {"surface_energy_J_per_m2": 0.29, "ionisation_energy_eV": 6.2, "electron_affinity_eV": 4.13, "ionisation_energy_hse06_eV": 6.52, "electron_affinity_hse06_eV": 3.94, "gap_at_face_eV": 2.07, "tensile_surface_stress_averaged_over_directions_N_per_m": 0.2, "outer_atoms_move_out_from_slab_middle_A": {"Zn": -0.63, "Se": 0.12, "Li": -0.22}}, "ground_state": {"method": "r²SCAN", "program": "dft", "energy_above_hull_meV_per_atom": 0, "magnetic_order": "none"}, "run_times": {"this_property": ["The learned potential PET-OMat, first guess at the structure, which DFT may not use (16 atoms): 8 s on 4 vCPUs (Intel Xeon).", "The learned potential PET-OMat, screening and relaxations of candidate slabs, 5 runs (at most 128 atoms): from 68 s (1 face) to 17 min (16 faces) on 16 vCPUs, summing to 23 min.", "r²SCAN relaxation in a fixed cell (32 atoms, 6 k-points, cell with vacuum, 4 steps): 3.4 min on 4 vCPUs (AMD EPYC 7R43).", "r²SCAN relaxation in a fixed cell (48 atoms, 6 k-points, cell with vacuum, 5 steps): 17 s on 16 vCPUs (AMD EPYC).", "r²SCAN single point, 7 runs: from 16 s (16 atoms, 36 k-points) to 53 s (32 atoms, 9 k-points, cell with vacuum) on 4 vCPUs, summing to 3.7 min.", "r²SCAN single point, 14 runs: from 18 s (48 atoms, 6 k-points, cell with vacuum) to 3.6 min (48 atoms, 48 k-points, cell with vacuum) on 16 vCPUs, summing to 22 min.", "r²SCAN single point with band energies (48 atoms, 9 k-points, bands at 20 k-points, cell with vacuum): 2.2 min on 16 vCPUs (Intel Xeon).", "r²SCAN single point with band energies, 2 runs (16 atoms, bands at 1 k-point): 22 s (3×3×3 k-mesh) and 37 s (36 k-points) on 4 vCPUs (Intel Xeon).", "HSE06 single point with band energies (16 atoms, 36 k-points, bands at 3 k-points): 1.9 min on 16 vCPUs (Intel Xeon).", "HSE06 single point (32 atoms, 4 k-points, cell with vacuum): 95 s on 16 vCPUs (Intel Xeon).", "Together these used 14 vCPU-hours.", "These runs were for 7 cuts of its faces together."]}}